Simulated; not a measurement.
{"formula": "La2PuTaN5", "space_group": "Cmc2_1", "property": "effective masses", "method": {"name": "r²SCAN without spin–orbit coupling or phonons, as the bare bands' conductivity masses, averaged over each edge's carriers at 300 K", "program": "The DFT code and BoltzTraP2 26.3.1", "known_error": "We have no test on magnets or on f bands, whose masses depend strongly on the functional."}, "notes": ["A carrier's mass is the harmonic mean over directions.", "The distance to the next band is the least at one k-point, among the states within 0.1 eV of the edge.", "A density-of-states mass is that of one band with both spins which would hold as many carriers.", "The moments are held in their order, which a real crystal may have lost at 300 K. Another order, even of nearly the same energy, can halve or double a heavy mass.", "In reality an actinide's 5f bands are much changed by spin–orbit coupling and by correlation, which are left out, so the figures for any edge that is made of them are only a rough guide.", "Coordinates of k are in the reciprocal axes of the conventional cell.", "The remaining notes are on the crystal's structure and ground state.", "A partly filled 5f shell has several states in r²SCAN, and a calculation can end in one that is up to 0.1 eV per atom above the lowest, with another gap and another ranking of the magnetic orders.", "r²SCAN puts the filled 5f levels of plutonium too high and the empty ones too low, so the real gap may be much wider than r²SCAN's.", "r²SCAN can choose the wrong magnetic order, or give one to a crystal that really has none."], "caution": "Some of these results are doubtful; see the notes after them.", "values": {"electron_mass_mₑ": 1.1, "electron_masses_by_direction_mₑ": {"along c": 0.77, "along a": 1.1, "along b": 1.7}, "electron_density_of_states_mass_mₑ": 0.62, "effective_density_of_conduction_states_at_300_K_per_cm3": 1.2e+19, "conduction_bottom_at": "zone-boundary point k = (0, 1, 0)", "distance_to_the_next_conduction_band_of_its_spin_eV": 0.48, "distance_to_the_conduction_bottom_of_the_other_spin_eV": 0.3, "hole_mass_mₑ": 2.8, "hole_masses_by_direction_mₑ": {"along a": 1.5, "along c": 3.5, "along b": 8.6}, "hole_density_of_states_mass_mₑ": 3.3, "effective_density_of_valence_states_at_300_K_per_cm3": 1.5e+20, "valence_top_at": "near k = (0.41, 1, 0)", "distance_to_the_next_valence_band_of_its_spin_eV": 0.0, "distance_to_the_valence_top_of_the_other_spin_eV": 0.96}, "structure": {"cell": {"a": 3.559, "b": 14.358, "c": 10.856}, "sites": [["La", "4a", 0, 0.1127, 0], ["La", "4a", 0, 0.1408, 0.4174], ["Pu", "4a", 0, 0.2155, 0.6962], ["Ta", "4a", 0, 0.4889, 0.2312], ["N", "4a", 0, 0.0507, 0.664], ["N", "4a", 0, 0.2815, 0.0557], ["N", "4a", 0, 0.3043, 0.3252], ["N", "4a", 0, 0.3816, 0.6831], ["N", "4a", 0, 0.4933, 0.9061]], "relaxed_in": "r²SCAN", "starting_structure": "a calculated one from the Alexandria database"}, "ground_state": {"method": "r²SCAN", "program": "dft", "energy_above_hull_meV_per_atom": 22, "magnetic_order": "ferromagnetic"}, "notes_on_the_results": {"notes": ["The gap of these bands, 0.30 eV, is well under HSE06's, 1.22, so their edges may be other states than the real ones, or have other shapes.", "The remaining notes are on the crystal's structure and ground state.", "The ground state's moments on plutonium are the spins alone, without the orbital moments that spin–orbit coupling brings. The real moments on plutonium, and their order, may be quite different, or they may vanish."]}, "run_times": {"this_property": ["r²SCAN single point with band energies, 7 runs (18 atoms, 180 k-points, spin-polarised): from 1.9 min (bands at 7 k-points) to 6.0 min (bands at 320 k-points) on 16 vCPUs (Intel Xeon), summing to 27 min.", "BoltzTraP2, band interpolation and Boltzmann transport (18 atoms, 7 bands, 516 irreducible k-points): 14 s on 4 vCPUs (AMD EPYC).", "Together these used 7.1 vCPU-hours."]}}